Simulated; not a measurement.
{"formula": "Pd9CuBi2", "space_group": "P4/mmm", "property": "Bader charges", "method": {"name": "r²SCAN, with Bader's analysis of the density", "program": "our DFT code", "known_error": "In our tests on over 100 crystals, our DFT code's and VASP's mean charges of an element differed by 0.01 e in the median, and by about 0.3 e at most, in perchlorates, where our DFT code's match a calculation with all the electrons."}, "notes": ["Sites are numbered by element in the order of the structure's list, and are given only where an element's atoms differ by 0.05 e or more.", "A Bader charge is not an oxidation state: in a salt it's usually smaller, and in an alloy it also counts how the atoms share the space.", "Our own script averages the atoms' charges, and gives any maximum of the density on a bond between two like atoms of a non-metal or metalloid to those atoms.", "Electrons between the atoms, as in an electride, count as an atom's unless the density has a maximum there.", "The values leave out spin–orbit coupling."], "structure": {"cell": {"a": 4.037, "c": 11.924}, "sites": [["Pd", "1a", 0, 0, 0], ["Pd", "2e", 0, 0.5, 0.5], ["Pd", "2g", 0, 0, 0.3315], ["Pd", "4i", 0, 0.5, 0.1522], ["Cu", "1c", 0.5, 0.5, 0], ["Bi", "2h", 0.5, 0.5, 0.318]], "relaxed_in": "r²SCAN", "starting_structure": "a calculated one from the Alexandria database"}, "values": {"mean_charges_e": {"Pd": -0.19, "Cu": 0.27, "Bi": 0.72}, "charges_of_unlike_sites_e": {"Pd1": -0.1, "Pd2": -0.2, "Pd3": -0.23, "Pd4": -0.19}, "mean_basin_volumes_Å3": {"Pd": 16.2, "Cu": 11.8, "Bi": 18.3}}, "ground_state": {"method": "r²SCAN", "program": "our DFT code", "energy_above_hull_meV_per_atom": 18, "magnetic_order": "none"}, "run_times": {"this_property": ["Our DFT code, r²SCAN single point with Bader charges (12 atoms, 432 k-points): 54 s on 4 vCPUs (Intel Xeon)."]}}